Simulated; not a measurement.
{"series": "A molecule breaks one of a surface atom's bonds (the etchant: Cl₂; the proton's relay: none; the surface: Si(100)-(2×1), with one H on each dimer atom; the site: 1; the bond: to *Si (a back bond); the atom's bonds to the solid: 3)", "what_changes": "the atom's end groups", "about": "These values are gathered from the members' own records, and the series may have further members that aren't given here. A pair of members is compared in the methods that have both. The methods disagree on it if two put it in opposite orders, each by more than any stated margin, and it's otherwise too close to tell if one is within that margin. Signs are counted likewise. A percentage is null where the mean size is within the margin. Agreement between methods doesn't show that they're right.", "quantities": [{"quantity": "the reaction energy, in eV", "methods_and_checks": [{"for": ["Cl"], "about": "Plane-wave PAW DFT on slabs in the DFT code, with no zero-point terms. A learned potential proposed the structures, r²SCAN+rVV10 converged them, and any other method is a single point on those. Where 17 saddles from the same search were set against experiments, mostly for small molecules on silicon and metals, r²SCAN+rVV10's energy from the gas was off by 0.38 eV on average (70% of their mean size), and too low in 16. Against seven measured activation energies of eliminations from silanes, halodisilanes and germanes in the gas, r²SCAN+rVV10 with zero-point terms was off by 0.18 eV on average (8%), and missed our mark on the changes between like reactions (0.28 eV off, or about 100% of their mean size). On those molecules ωB97M-V (7%) and CCSD(T) (5%) met our marks. The highest step of one atom's removal didn't predict the measured activation energies of eight whole etches of Si and SiO₂, and missed our mark. Three of those, all by halogens or their atoms, had a stage for which no path to a stable product was found, and the other five were off by 0.8 eV on average (about 80%). RPBE has no dispersion term, so can put a state that dispersion binds, as it does a large adsorbed molecule, far too high. The methods' agreement is therefore also counted without it."}, {"for": ["H"], "about": "Plane-wave PAW DFT on slabs in the DFT code, with no zero-point terms. A learned potential proposed the structures, r²SCAN+rVV10 converged them, and any other method is a single point on those. Where 17 saddles from the same search were set against experiments, mostly for small molecules on silicon and metals, r²SCAN+rVV10's energy from the gas was off by 0.38 eV on average (70% of their mean size), and too low in 16. Against seven measured activation energies of eliminations from silanes, halodisilanes and germanes in the gas, r²SCAN+rVV10 with zero-point terms was off by 0.18 eV on average (8%), and missed our mark on the changes between like reactions (0.28 eV off, or about 100% of their mean size). On those molecules ωB97M-V (7%) and CCSD(T) (5%) met our marks. The highest step of one atom's removal didn't predict the measured activation energies of eight whole etches of Si and SiO₂, and missed our mark. Three of those, all by halogens or their atoms, had a stage for which no path to a stable product was found, and the other five were off by 0.8 eV on average (about 80%). RPBE has no dispersion term, so can put a state that dispersion binds, as it does a large adsorbed molecule, far too high. The methods' agreement is therefore also counted without it. A value “on a cluster” is a hybrid's on the slab, corrected to the named method on a cluster that is cut from it, and so isn't independent of that hybrid's."}], "members": [{"member": "Cl", "note": "Its own record lists a doubt. A search for the etchant's first reaction there has a record of its own.", "r²SCAN+rVV10": -1.91, "HSE06-D3(BJ)": -1.83, "rev-vdW-DF2": -1.78, "RPBE": -0.83, "ωB97M-V": -2.03}, {"member": "H", "note": "Its own record lists a doubt.", "r²SCAN+rVV10": -2.16, "HSE06-D3(BJ)": -2.13, "rev-vdW-DF2": -2.02, "RPBE": -1.21}], "agreement": {"margin": 0.03, "all methods but RPBE": {"on_each_member's_sign": {"agree": 2, "disagree": 0}, "on_each_pair's_order": {"agree": 1, "disagree": 0}}, "all methods": {"on_each_member's_sign": {"agree": 2, "disagree": 0}, "on_each_pair's_order": {"agree": 1, "disagree": 0}}, "HSE06-D3(BJ) against r²SCAN+rVV10": {"on_each_member's_sign": {"agree": 2, "disagree": 0}, "on_each_pair's_order": {"agree": 1, "disagree": 0}, "mean_difference": 0.055, "mean_absolute_difference_as_percent_of_the_mean_size": 2.7, "mean_absolute_difference_in_changes_between_members_as_percent_of_their_mean_size": 20.0}, "rev-vdW-DF2 against r²SCAN+rVV10": {"on_each_member's_sign": {"agree": 2, "disagree": 0}, "on_each_pair's_order": {"agree": 1, "disagree": 0}, "mean_difference": 0.135, "mean_absolute_difference_as_percent_of_the_mean_size": 6.6, "mean_absolute_difference_in_changes_between_members_as_percent_of_their_mean_size": 4.0}, "RPBE against r²SCAN+rVV10": {"on_each_member's_sign": {"agree": 2, "disagree": 0}, "on_each_pair's_order": {"agree": 1, "disagree": 0}, "mean_difference": 1.02, "mean_absolute_difference_as_percent_of_the_mean_size": 49.9, "mean_absolute_difference_in_changes_between_members_as_percent_of_their_mean_size": 52.0}}}]}